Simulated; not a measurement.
{"what": "The least recoil energy that knocks H off a surface, as in sputtering and in the ion step of plasma atomic layer etching", "surface": "bare Ge(100), with buckled dimers (p(2×2)), then modified (added HF: 1 in the cell, or 0.8 per nm²)", "kick": "It's given to the H atom, along the outward normal.", "series": "Other records change the material, its ending, the modifier, its coverage, the kicked atoms or the angle.", "method": "Born–Oppenheimer molecular dynamics in plane-wave PAW DFT, with r²SCAN in VASP, a cutoff of 400 eV and no dipole correction. It has a shifted 2×2 mesh, Gaussian smearing of 0.08 eV, whose free energy it follows, and the PAW files F, Ge and H.", "search": "The kicked atoms are given one common velocity, and the rest start still, at 0 K. Velocity Verlet moves them on VASP's forces, with no thermostat and a time step that keeps each move under about 0.1 Å. As bonds stretch, the electrons are solved again from spin-polarised starts, and a lower state is taken. A trial near the threshold then goes back to about where that state became the lower. The energy that it still gains is added to the outward motion of the kicked atoms and their ligands. A trial ends once the leading atom has turned back, or has come clear, with whatever it carries, by 2.5 Å more than the covalent radii's sum and at least 4 Å, or by 0.8 Å less once it's over the whole slab and pulled by under 0.2 eV/Å. One that does neither in 1.6 ps or 700 steps, or that nears the slab's next image, counts as not leaving. One that is clear counts as leaving if it has energy to spare. That is its kinetic energy along the normal, less the binding that remains and the numerical drift of the total energy, of which a hot molecule, or one with atoms that weren't kicked, is charged only its rise's share. The binding comes from the slab and the fragment calculated apart, each neutral and as it stands. Kicks are tried until one that takes it off and one that doesn't lie within 6%. That assumes that a stronger kick never does less, which can fail where the atom runs into others or can take them with it. Where that seemed likely, a weaker kick was tried too.", "limits": "This is one site and one direction, and counts only the first flight. What leaves is taken to be neutral, and the electrons stay in their lowest state that was found. Their total spin is free to change, which a real flight may be too quick for, and would then cost more. There are no vibrations, which would spread the threshold, and no spin–orbit coupling, which would lower it for a heavy open-shell atom. It isn't the ion energy at which sputtering begins, since an ion passes on only part of its energy, and that has to be turned outwards.", "check_against_measurements": "Three thresholds in r²SCAN were checked against electron-beam damage. A threshold's largest part is the energy to free an atom, which was checked by 24 elements' cohesive energies, without zero-point or spin–orbit terms. In r²SCAN those are a mean of 0.36 eV (6%) off, and the differences between elements 0.51 eV (25%), of which 94% have the right sign. The three thresholds meet the marks that were set beforehand, but those differences miss theirs, of 20%, so a comparison between elemental solids is rough. Its bonds to other elements weren't checked.", "slab": "FGe₅₆H₁₇, over 128 Å². The slab was cut from the bulk crystal, with 7 atomic layers and an H-capped back. The lowest 2 layers and their H are held. Of the surface before its modification: The p(2×2) buckling stands in for the real face's closely related c(4×2). The modified layer is the lowest, in r²SCAN+rVV10 in our DFT code, of those that learned potentials proposed after 4,814 trial structures. A plasma leaves a layer that is less ordered, and often thicker. Its lattice is r²SCAN+rVV10's, from our DFT code. Its free atoms were relaxed in r²SCAN in VASP, to a largest force of 0.03 eV/Å.", "threshold_in_r²SCAN": {"eV": 3.18, "between_eV": [3.089, 3.259], "found": "where the spare energy vanishes, by interpolation", "the_H_leaves_just_above_it_as": "H", "ratio_to_the_frozen_removal_energy": 1.02}, "the_kicked_atoms": {"about": "In r²SCAN, before the kick. Bonds are judged by distance, up to 1.25 times the covalent radii's sum, but none is counted between a compound's cations, and only one for an H on a non-metal. Bader's charges scatter by about 0.1 e between like atoms, and divide a bond between the host's own atoms unreliably.", "kicked_mass_Da": 1.0, "depth_of_the_H_under_the_highest_atom_Å": 0.14, "bonds_to_the_rest_Å": {"H–Ge": [1.54]}, "Bader_charges_e": {"the_kicked_H": -0.27, "mean_of_the_atoms_that_hold_it": {"Ge": 0.27}}, "the_slab's_gap_on_these_k_points_eV": 0.6}, "frozen_removal_energy": {"about": "The energy to take the kicked atoms far away with every atom frozen, theirs and the slab's, as single points on the r²SCAN structure. The slab and the free atoms are each neutral, and each the lowest that a few starting spins led to. The other methods start from r²SCAN's electronic states, and only rVV10 has long-range dispersion. Nothing relaxes, so it's more than a desorption energy.", "eV": {"r²SCAN": 3.13, "r²SCAN+rVV10": 3.14, "PBEsol": 3.09, "RPBE": 2.9, "HSE06": 3.11}, "the_methods": "agree that it costs energy", "spread_eV": 0.24, "spread_%_of_r²SCAN's": 7.7, "moments_in_r²SCAN_μB": {"free H": 1, "the slab that is left": 1.0}}, "trials_in_r²SCAN": [{"kick_eV": 3.089, "outcome": "H comes clear, but would fall back", "after_fs": 28, "steps_calculated": 30, "highest_rise_Å": 2.19, "kinetic_energy_along_the_normal_eV": 0.01, "binding_that_remains_eV": 0.1, "spare_eV": -0.09, "gained_by_changes_of_spin_state_eV": 0.03, "drift_of_the_total_energy_%_of_the_kick": 0.3}, {"kick_eV": 3.259, "outcome": "H leaves", "after_fs": 19, "steps_calculated": 26, "highest_rise_Å": 2.23, "kinetic_energy_along_the_normal_eV": 0.18, "binding_that_remains_eV": 0.09, "spare_eV": 0.08, "gained_by_changes_of_spin_state_eV": 0.03, "drift_of_the_total_energy_%_of_the_kick": 0.3}, {"kick_eV": 4.679, "outcome": "H leaves", "after_fs": 10, "steps_calculated": 25, "highest_rise_Å": 2.22, "kinetic_energy_along_the_normal_eV": 1.62, "binding_that_remains_eV": 0.09, "spare_eV": 1.52, "gained_by_changes_of_spin_state_eV": 0.04, "drift_of_the_total_energy_%_of_the_kick": 0.3}], "the_slowest_flight_that_left": {"about": "In r²SCAN, after the kick of 3.259 eV. The rise, the kinetic energy and the pull are along the normal, for the centre of mass of the kicked atoms with any ligands that hung on them, less any that have broken away. Their moment is that within the PAW spheres, which hold only part of it.", "columns": ["fs", "rise_Å", "kinetic_energy_eV", "the_cell's_potential_energy_eV", "pull_back_eV_per_Å", "moment_μB"], "rows": [[2.29, 0.53, 2.23, 1.04, 2.67, 0.0], [5.35, 1.05, 0.95, 2.29, 2.12, 0.0], [9.99, 1.56, 0.44, 2.79, 0.66, 0.33], [16.61, 2.07, 0.22, 3.0, 0.26, 0.36]], "hardest_pull_eV_per_Å": 2.67, "at_a_rise_of_Å": 0.53, "as_H_comes_clear": {"angle_from_the_normal_deg": 22, "kinetic_energy_of_its_sideways_motion_eV": 0.03, "kinetic_energy_of_the_slab_eV": 0.02, "largest_move_of_an_atom_of_the_slab_Å": 0.03}}, "least_energy_of_a_particle_that_could_give_the_kick": {"about": "By the kinematics of one elastic head-on collision, from the r²SCAN threshold. They hold only for one direct hit from behind the atom, as by an electron that has crossed a thin foil, and aren't thresholds for a plasma's ions.", "an_ion_eV": {"He": 4.95, "Ne": 17.5, "Ar": 33.1, "Kr": 67.7, "Xe": 105.0}, "an_electron_keV": 1.46}, "tests_of_the_method": {"The frozen removal energy in r²SCAN on a Γ-centred 3×3 mesh": {"eV": 3.13, "difference_eV": 0.0, "difference_%": 0.0}}, "structure": {"about": "In Å, with atoms counted from 0.", "cell": [[11.313, 0.0, 0.0], [0.0, 11.313, 0.0], [0.0, 0.0, 24.8]], "symbols": ["Ge", "Ge", "Ge", "Ge", "Ge", "Ge", "Ge", "Ge", "Ge", "Ge", "Ge", "Ge", "Ge", "Ge", "Ge", "Ge", "H", "H", "H", "H", "H", "H", "H", "H", "H", "H", "H", "H", "H", "H", "H", "H", "Ge", "Ge", "Ge", "Ge", "Ge", "Ge", "Ge", "Ge", "Ge", "Ge", "Ge", "Ge", "Ge", "Ge", "Ge", "Ge", "Ge", "Ge", "Ge", "Ge", "Ge", "Ge", "Ge", "Ge", "Ge", "Ge", "Ge", "Ge", "Ge", "Ge", "Ge", "Ge", "Ge", "Ge", "Ge", "Ge", "Ge", "Ge", "Ge", "Ge", "H", "F"], "positions": [[8.485, 5.657, 2.938], [0.0, 8.485, 2.938], [8.485, 0.0, 2.938], [0.0, 2.828, 2.938], [2.828, 5.657, 2.938], [5.657, 8.485, 2.938], [2.828, 0.0, 2.938], [5.657, 2.828, 2.938], [9.899, 4.243, 4.352], [1.414, 7.071, 4.352], [9.899, 9.899, 4.352], [1.414, 1.414, 4.352], [4.243, 4.243, 4.352], [7.071, 7.071, 4.352], [4.243, 9.899, 4.352], [7.071, 1.414, 4.352], [7.63, 4.815, 2.007], [9.34, 6.498, 2.007], [0.842, 9.34, 2.007], [10.472, 7.63, 2.007], [7.648, 10.459, 2.0], [9.322, 0.855, 2.0], [10.459, 1.992, 2.0], [0.855, 3.665, 2.0], [1.992, 4.802, 2.0], [3.665, 6.511, 2.0], [4.802, 7.648, 2.0], [6.511, 9.322, 2.0], [1.974, 10.472, 2.007], [3.683, 0.842, 2.007], [4.815, 1.974, 2.007], [6.498, 3.683, 2.007], [0.012, 5.642, 5.765], [2.862, 8.452, 5.768], [11.299, 0.015, 5.77], [2.793, 2.862, 5.767], [5.648, 5.665, 5.772], [8.451, 8.521, 5.767], [5.671, 11.301, 5.765], [8.527, 2.787, 5.773], [1.389, 4.246, 7.271], [4.255, 7.059, 7.273], [1.427, 9.886, 7.102], [4.227, 1.423, 7.098], [7.093, 4.221, 7.109], [9.89, 7.086, 7.098], [7.067, 9.925, 7.271], [9.915, 1.399, 7.291], [2.837, 5.635, 8.723], [5.678, 8.476, 8.724], [2.802, 0.03, 8.484], [5.647, 2.827, 8.499], [8.487, 5.666, 8.5], [11.282, 8.511, 8.482], [8.49, -0.012, 8.762], [0.012, 2.823, 8.763], [4.209, 4.089, 10.104], [7.224, 7.104, 10.105], [4.188, 9.961, 10.038], [7.113, 1.578, 10.097], [9.736, 4.2, 10.098], [1.351, 7.126, 10.034], [9.904, 9.753, 10.094], [1.561, 1.409, 10.094], [6.351, 4.963, 10.889], [8.893, 8.1, 11.727], [4.958, 0.789, 10.914], [8.043, 3.27, 11.719], [10.525, 6.356, 10.914], [2.206, 9.103, 11.23], [0.44, 10.873, 11.264], [3.213, 2.42, 11.726], [0.156, 11.158, 12.756], [2.642, 8.644, 12.893]], "held_atoms": [0, 1, 2, 3, 4, 5, 6, 7, 8, 9, 10, 11, 12, 13, 14, 15, 16, 17, 18, 19, 20, 21, 22, 23, 24, 25, 26, 27, 28, 29, 30, 31], "kicked_atoms": [72], "direction_of_the_kick": [0, 0, 1], "moves_of_over_0.2_Å_by_the_end_of_the_trial_at_3.259_eV": {"H 72": [0.26, -0.26, 2.23]}}, "run_times": ["r²SCAN relaxation in VASP (74 atoms): 670 s on 32 vCPUs (AMD EPYC).", "single point in VASP (r²SCAN), 7 runs (73 to 74 atoms): 91 to 821 s each on 32 vCPUs (AMD EPYC, Intel Xeon).", "single points of a free atom or molecule in VASP, in several spin states (r²SCAN) (1 atoms): 19 s on 16 vCPUs (Intel Xeon).", "a leg of a r²SCAN trajectory in VASP, 3 runs (74 atoms): 1,298 to 2,476 s each on 32 vCPUs (AMD EPYC).", "single points in VASP (r²SCAN, r²SCAN+rVV10, PBEsol, RPBE), 2 runs (73 to 74 atoms): 199 to 278 s each on 32 vCPUs (AMD EPYC, Intel Xeon).", "single points of a free atom or molecule in VASP, in several spin states (r²SCAN, r²SCAN+rVV10, PBEsol, RPBE) (1 atoms): 44 s on 16 vCPUs (Intel Xeon).", "r²SCAN single point in VASP, with Bader's charges by critic2 (74 atoms): 117 s on 32 vCPUs (AMD EPYC).", "single points in VASP (r²SCAN, HSE06), 2 runs (73 to 74 atoms): 725 to 2,315 s each on 32 vCPUs (AMD EPYC).", "single points of a free atom or molecule in VASP, in several spin states (r²SCAN, HSE06) (1 atoms): 64 s on 16 vCPUs (AMD EPYC)."]}